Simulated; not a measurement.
{"formula": "Ca2Au3Sb", "space_group": "Fmmm", "property": "electric field gradients and quadrupole couplings", "method": {"name": "r²SCAN", "program": "dft", "known_error": "These runs use's own PAW data, which differ from the ground state's."}, "notes": ["The gradients are for atoms at rest. Vzz is the tensor's principal value of largest size. A coupling is the size of eQVzz/h, for the isotope's tabulated quadrupole moment Q (Stone, IAEA, INDC(NDS)-0833, 2021). A site's number counts its element's sites in the structure's order.", "Spin–orbit coupling is left out, which can move the gradients at and beside Au and Sb. In our tests it moved some heavy elements' by next to nothing, and Bi's in Bi₂Se₃ by over half."], "caution": "Some of these results are doubtful; see the notes after them.", "values": {"sites": {"Ca1": {"Vzz_1e21_V_per_m2": -0.19, "asymmetry": 0.59, "isotope": "43Ca", "quadrupole_coupling_size_MHz": 0.187, "highest_NQR_line_MHz": 0.039}, "Ca2": {"Vzz_1e21_V_per_m2": 0.76, "asymmetry": 0.16, "isotope": "43Ca", "quadrupole_coupling_size_MHz": 0.749, "highest_NQR_line_MHz": 0.16}, "Au1": {"Vzz_1e21_V_per_m2": 28.4, "asymmetry": 0.3, "Vzz_axis": "along a", "isotope": "197Au", "quadrupole_coupling_size_MHz": 375, "highest_NQR_line_MHz": 190}, "Au2": {"Vzz_1e21_V_per_m2": 34.9, "asymmetry": 0.35, "Vzz_axis": "along a", "isotope": "197Au", "quadrupole_coupling_size_MHz": 462, "highest_NQR_line_MHz": 236}, "Sb": {"Vzz_1e21_V_per_m2": -16.2, "asymmetry": 0.08, "isotope": "121Sb", "quadrupole_coupling_size_MHz": 213, "highest_NQR_line_MHz": 63.9}}}, "structure": {"cell": {"a": 7.612, "b": 9.443, "c": 16.135}, "sites": [["Ca", "8f", 0.25, 0.25, 0.25], ["Ca", "8g", 0.2332, 0, 0], ["Au", "8i", 0, 0, 0.1683], ["Au", "16m", 0, 0.248, 0.0841], ["Sb", "8i", 0, 0, 0.3368]], "relaxed_in": "r²SCAN", "starting_structure": "a calculated one from the Alexandria database"}, "ground_state": {"method": "r²SCAN", "program": "dft", "energy_above_hull_meV_per_atom": 40, "magnetic_order": "none"}, "notes_on_the_results": {"notes": ["By Löwdin's projections in the DFT code, Au1's d orbitals hold 9.72 electrons, and dxy + dx²−y² − (dxz + dyz)/2 − dz² is −0.06, with z along the axis of Vzz; Au2's d orbitals hold 9.73 electrons, and dxy + dx²−y² − (dxz + dyz)/2 − dz² is −0.05, with z along the axis of Vzz. These counts move charge from anions to cations, so they compare only between sites with like neighbours, and to about 0.03 electron. A positive imbalance makes Vzz more positive, but uneven p orbitals, which aren't counted, often outweigh it.", "The gradient at Au1 and Au2 is less sure than the known error says. Those of linear gold(I) were 11 to 38% too small, and those of square-planar gold(III) up to 1.9 mm/s off, most of all where the measured one is near zero.", "At Ca1, Ca2 and Sb, a coarser mesh of k-points may change the gradient by up to a quarter, or by 0.04 × 10²¹ V/m² where it is small."]}, "run_times": {"this_property": ["r²SCAN single point with electric field gradients (12 atoms, 720 k-points): 2.7 min on 4 vCPUs (Intel Xeon).", "r²SCAN single point with electric field gradients on a coarser k-mesh as a check (12 atoms, 297 k-points): 53 s on 4 vCPUs (Intel Xeon).", "r²SCAN single point (12 atoms, 297 k-points): 51 s on 4 vCPUs (AMD EPYC).", "Together these used 18 vCPU-minutes."]}}